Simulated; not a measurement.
{"formula": "RaFeOsO6", "space_group": "P312", "property": "Mössbauer parameters", "of": {"nucleus": "189Os"}, "method": {"name": "r²SCAN", "program": "dft", "known_error": "These runs use the DFT code's usual PAW data, as the ground state did."}, "notes": ["The parameters are for atoms at rest. Velocities are for the γ ray of 36.2 keV. They are calculated without the U, on the structure and in the magnetic order that r²SCAN+U gave. The coupling is eQVzz, for the ground level's tabulated quadrupole moment Q of +860 mb (Stone, IAEA, INDC(NDS)-0833, 2021).", "The hyperfine field rests on the calculated magnetic order, leaves out its orbital and dipolar parts, which can be as large, and isn't given as a value. It has hardly been tested at this nucleus, and may be several times off.", "The isomer shift is against a source of ¹⁸⁹Ir, from the density at the nucleus by a straight line that is fitted to the measured shifts of 5 sites. So few sites, none of them in an alloy, make the known error itself unsure, and three of them are complex ions, which we calculated in salts of our own choice. We haven't compared this nucleus's calculated couplings with measured ones.", "Spin–orbit coupling is left out, which can move the gradients at and beside Os. In our tests it moved some heavy elements' by next to nothing, and Bi's in Bi₂Se₃ by over half.", "The gradients are those of the magnetic state, whose order, uneven filling of the orbitals or slight distortion can give a site a gradient or an asymmetry that the structure's symmetry forbids.", "The gradient at Os depends on how its open d shell is filled, which spin–orbit coupling, left out here, can change. In our tests on four salts of Fe with nearly degenerate d orbitals, the splittings were mostly 1.6 to 3 times too large.", "The remaining notes are on the crystal's structure and ground state.", "Nearly all the compounds of Ra from which the hull is built are copies of like elements' compounds, so a missing competing phase is likelier than usual.", "The ground state's two gaps alone don't show whether spin–orbit coupling has inverted the bands.", "With spin–orbit coupling a gap in r²SCAN+U is usually too narrow, unless the bands are inverted, so it needn't be nearer the real one than the gap without.", "The magnetic orders were compared without spin–orbit coupling, which is strong on Os, and can change which is lowest.", "r²SCAN+U can choose the wrong magnetic order, or give one to a crystal that really has none."], "caution": "The crystal's structure or ground state is in some doubt; see the notes after the results.", "structure": {"cell": {"a": 5.293, "c": 5.697}, "sites": [["Ra", "1a", 0, 0, 0], ["Fe", "1d", "1/3", "2/3", 0.5], ["Os", "1f", "2/3", "1/3", 0.5], ["O", "6l", 0.422, 0.0168, 0.6943]], "relaxed_in": "r²SCAN+U (U = 2.5 eV on Fe)", "starting_structure": "a guess, made by putting other elements into another crystal's structure, with its cell estimated from like compounds, by learned potentials and a fit to DFT's volumes"}, "values": {"sites": {"Os": {"isomer_shift_mm_per_s": -1.79, "quadrupole_coupling_mm_per_s": -36.59, "Vzz_1e21_V_per_m2": -51.4, "asymmetry": 0, "Vzz_axis": "along c", "contact_hyperfine_field_T": null}}}, "ground_state": {"method": "r²SCAN+U", "program": "dft", "energy_above_hull_meV_per_atom": 14, "magnetic_order": "antiferromagnetic"}, "notes_on_the_results": {"notes": ["At Os the calculation gives a contact hyperfine field of size 35.9 T.", "By Löwdin's projections in the DFT code, Os's d orbitals hold 5.47 electrons, and dxy + dx²−y² − (dxz + dyz)/2 − dz² is −0.31, with z along the axis of Vzz. These counts move charge from anions to cations, so they compare only between sites with like neighbours, and to about 0.03 electron. A positive imbalance makes Vzz more positive, but uneven p orbitals, which aren't counted, often outweigh it.", "The remaining notes are on the crystal's structure and ground state.", "The electrons with a U may settle in several states, and this is the lowest that a search found in this cell.", "The crystal has moments on Os, which has no U, and in our tests on such compounds so narrow a gap in r²SCAN+U was typically a seventh of HSE06's."]}, "run_times": {"this_property": ["r²SCAN single point with electric field gradients (18 atoms, 726 k-points, spin-polarised): 65 s on 16 vCPUs (Intel Xeon).", "r²SCAN single point with electric field gradients on a coarser k-mesh as a check (18 atoms, 384 k-points, spin-polarised): 3.3 min on 4 vCPUs (Intel Xeon).", "r²SCAN single point (18 atoms, 48 k-points, spin-polarised): 80 s on 4 vCPUs (Intel Xeon).", "r²SCAN single point, 2 runs (18 atoms, 384 k-points, spin-polarised): 2.1 to 2.4 min each on 16 vCPUs (Intel Xeon).", "Together these used 1.8 vCPU-hours."]}}